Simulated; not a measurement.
{"formula": "ScI3", "space_group": "R-3", "property": "point defect", "of": {"defect": "interstitial I"}, "method": {"name": "HSE06 supercell at one k-point, with the atoms held where r²SCAN+rVV10 left them after a search in PBEsol, and corrected for its size", "program": "VASP 6.6.1, with our DFT code for the band gap and the permittivities, and pydefect 0.10.1 for the correction", "known_error": "This sort of defect wasn't checked systematically, but donors' levels deeper than 0.1 eV were 0.3 eV from measured ones on average, and anion vacancies' 0.5 eV; it binds localised holes less deeply than our study in r²SCAN, by up to 2 eV in the widest gaps."}, "notes": ["Charges from +1 to −1 were calculated, in a supercell of 48 atoms whose images lie 12.9 Å apart. There, at one mean-value k-point, away from Γ, VASP relaxed eleven defect structures with PBEsol, and then, with r²SCAN+rVV10, the best at each charge that the defect held. A relaxation stops, often at its first step in the second functional, once it is predicted to gain under 4 meV more in the first or 8 meV in the second, and that gain is counted. One that runs out of steps may have up to 50 meV left. The size correction (after Kumagai and Oba) uses a static permittivity of 5.0 to 10.1 by axis.", "Only the nearest neighbours are listed, so longer bonds may be left out.", "The remaining notes are on the crystal's structure and ground state.", "The gap of a halide in r²SCAN+rVV10 is typically 25 to 35% too narrow, by our tests.", "With spin–orbit coupling a gap in r²SCAN+rVV10 is usually too narrow, so it needn't be nearer the real one than the gap without."], "caution": "Some of these results are doubtful; see the notes after them.", "values": {"host_band_gap_eV": 3.04, "stable_charges": [1, -1], "further_charges_may_be_stable": true, "transition_levels": [{"charges": "+1/-1", "above_valence_band_eV": 1.46, "below_conduction_band_eV": 1.58}]}, "structure": {"cell": {"a": 7.173, "c": 20.402}, "sites": [["Sc", "6c", 0, 0, 0.1664], ["I", "18f", 0.0007, 0.3459, 0.4182]], "relaxed_in": "r²SCAN+rVV10", "starting_structure": "a calculated one from the Materials Cloud three-dimensional crystals database, as copied in the data set Massive Atomic Diversity"}, "ground_state": {"method": "r²SCAN+rVV10", "program": "our DFT code", "energy_above_hull_meV_per_atom": 0, "magnetic_order": "none"}, "notes_on_the_results": {"notes": ["VASP then ran HSE06 on four of the defect's structures and on the perfect cell, with the atoms held. Those are the states that were stable in r²SCAN or might become so, and the hybrid hasn't tested any other charge. The valence-band top is the perfect cell's highest level, moved by r²SCAN's step from its k-point to the true top, and the gap of 3.0 eV is HSE06's by our DFT code. These values leave out spin–orbit coupling, which narrows the ground state's gap by 0.35 eV.", "As the Fermi level rises through the gap, the defect's charge goes from +1 to −1. (+1/−1) lies 1.46 eV above the valence-band top and 1.58 eV below the conduction-band bottom. It takes more than one electron at once, but there the charge 0 lies 0.02 eV higher, so near that a negative U isn't shown.", "Counting from the valence-band top, the study from r²SCAN+rVV10's energies, in the same gap, has (+1/0) unsettled at 1.20 eV; (0/−1) at 1.67 eV. That study's energy at a charge of 0 isn't plain r²SCAN's, whose self-interaction tends to spread a carrier. The trapped hole's energy is taken from its orbital, as calculated in the same structure without that carrier.", "At a charge of −1, it has 2 Sc at 2.91 Å and 3 I at 3.31 to 3.39 Å, and one I atom has moved 1.2 Å away from it. At a charge of +1, it has 2 I at 2.75 to 3.15 Å and 1 Sc at 2.87 Å, and one I atom has moved 1.4 Å away from it.", "With self-interaction taken out, the study in r²SCAN traps a hole 1.67 eV from the valence-band top, at a charge of 0. Methods can differ by half an eV or more on such a carrier, even on one structure.", "HSE06 often makes so wide a gap too narrow, by a few tenths of an eV or, in the widest, by over 2 eV, so levels may lie further from one edge or both than is given, and one just inside the true gap may be missed."]}, "run_times": {"this_property": ["Our DFT code, r²SCAN single point, 2 runs (8 atoms): 8 s (50 k-points) and 11 s (162 k-points) on 4 vCPUs (AMD EPYC).", "Our DFT code, r²SCAN single point with band energies, 3 runs (8 atoms, 50 k-points): from 12 s (bands at 19 k-points) to 16 s (bands at 41 k-points) on 4 vCPUs (AMD EPYC), summing to 41 s.", "Our DFT code, HSE06 single point with band energies (8 atoms, 50 k-points, bands at 3 k-points): 2.4 min on 16 vCPUs (Intel Xeon).", "Our DFT code, r²SCAN single point with band energies (8 atoms, 4×4×4 k-mesh, bands at 4 k-points): 8 s on 4 vCPUs (Intel Xeon).", "Our DFT code, r²SCAN DFPT Γ-point phonons, permittivity and Born charges with their ground state (8 atoms, 4×4×4 k-mesh, further k-points of its own for the field's response): 45 s on 16 vCPUs (Intel Xeon).", "pydefect, finite-size charge corrections, 20 runs: 2 to 4 s each on 4 vCPUs, summing to 49 s.", "Its runs, timed or not, include those on the perfect crystal, and the semilocal search for the defect's structures."]}}